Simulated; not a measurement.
{"formula": "ScVPt2Sn2", "space_group": "Pmn2_1", "property": "relaxed structure and formation energy", "method": {"name": "r²SCAN", "program": "dft", "known_error": "On alloys and other crystals with few anions or none in our tests, it missed measured formation enthalpies by 0.05 eV per atom and volumes by 1.5% on average. Its competing phases and elements may have used one too. Put on one zero, their energies agreed within 0.13 meV per atom in nine of ten, but about one magnetic run in fifty ended in another state."}, "notes": ["A learned potential took the relaxation's first steps, and DFT finished it. No distortion of lower symmetry was looked for, except any that an order of spins or orbitals brings, so the crystal may be unstable against one.", "The values with spin–orbit coupling rest on a further run, with no atom moved and the spins started along c. All the others leave it out.", "The hull is built from a list of measured and predicted phases of these elements, in the same method. Most of those were relaxed by a learned potential and then loosely by DFT, which in a few left the potential's cell as it was.", "In our tests the cohesive energies of 22 transition metals missed by 0.4 eV per atom on average, and a compound carries its elements' errors in proportion.", "A label such as Pt1 counts that element's sites, in the structure's order.", "Our list of phases has no other structure of this formula, so none was compared.", "Its gap is called direct or indirect in the zone of the magnetic cell, which is twice as large as the crystal's primitive cell and folds its bands.", "In an intermetallic compound, boride, carbide or silicide of a transition metal, the gap in r²SCAN can be too wide as well as too narrow.", "r²SCAN can choose the wrong magnetic order, or give one to a crystal that really has none."], "caution": "Some of these results are doubtful; see the notes after them.", "values": {"formation_energy_eV_per_atom": -0.825, "energy_above_hull_meV_per_atom": 0, "cohesive_energy_eV_per_atom": 5.26, "band_gap_eV": 0.36, "gap_is_direct": false, "least_direct_gap_eV": 0.38, "density_g_per_cm3": 9.88, "volume_Å3_per_atom": 20.27, "magnetic_order": "antiferromagnetic", "kind_of_order_is_decided_in_this_method": true, "net_moment_μB_per_formula_unit": 0.0, "formation_energy_with_spin_orbit_eV_per_atom": -0.817, "band_gap_with_spin_orbit_eV": 0.33, "dimensions_of_bonding": 3, "is_polar": true, "nearest_neighbours_Å": {"V–Pt": 2.55, "Pt–Sn": 2.65, "Sc–Pt": 2.73}, "neighbours": {"Sc": "4 Pt (2 at 2.73, 1 at 2.76 and 1 at 2.83 Å) and 6 Sn at 3.09 to 3.16 Å", "V": "4 Pt (1 at 2.55, 1 at 2.65 and 2 at 2.69 Å) and 6 Sn (1 at 3.06, 4 at 3.11 and 1 at 3.19 Å)", "Pt1": "4 Sn (1 at 2.65 and 3 at 2.69 Å), 3 V (1 at 2.65 and 2 at 2.69 Å) and 1 Sc at 2.83 Å", "Pt2": "1 V at 2.55 Å, 4 Sn (2 at 2.70, 1 at 2.72 and 1 at 2.80 Å) and 3 Sc (2 at 2.73 and 1 at 2.76 Å)", "Sn1": "4 Pt (1 at 2.69, 2 at 2.70 and 1 at 2.80 Å), 4 Sc (1 at 3.09, 2 at 3.12 and 1 at 3.16 Å) and 2 V at 3.11 Å", "Sn2": "4 Pt (1 at 2.65, 2 at 2.69 and 1 at 2.72 Å), 4 V (1 at 3.06, 2 at 3.11 and 1 at 3.19 Å) and 2 Sc at 3.14 Å"}, "lowest_mixture_of_other_formulas": [{"formula": "ScPtSn", "space_group": "F-43m", "share_of_atoms": 0.5, "formation_energy_eV_per_atom": -1.107, "structure_is_from": "OQMD"}, {"formula": "Pt2Sn3", "space_group": "P6_3/mmc", "share_of_atoms": 0.278, "formation_energy_eV_per_atom": -0.511, "structure_is_from": "the Materials Project"}, {"formula": "V3Pt", "space_group": "Pm-3n", "share_of_atoms": 0.222, "formation_energy_eV_per_atom": -0.492, "structure_is_from": "the Materials Project"}], "energy_above_that_mixture_meV_per_atom": -20}, "structure": {"cell": {"a": 4.424, "b": 8.802, "c": 6.247}, "sites": [["Sc", "2a", 0, 0.1239, 0], ["V", "2a", 0, 0.625, 0.0097], ["Pt", "2a", 0, 0.3842, 0.2646], ["Pt", "2a", 0, 0.8624, 0.2436], ["Sn", "2a", 0, 0.1262, 0.4949], ["Sn", "2a", 0, 0.624, 0.5198]], "relaxed_in": "r²SCAN", "before_relaxation": {"source": "a calculated one from the Open Quantum Materials Database", "space_group": "Pmn2_1", "cell": {"a": 4.425, "b": 8.799, "c": 6.252}, "sites": [["Sc", "2a", 0, 0.1245, 0], ["V", "2a", 0, 0.6239, 0.0117], ["Pt", "2a", 0, 0.3866, 0.2698], ["Pt", "2a", 0, 0.8597, 0.2412], ["Sn", "2a", 0, 0.1242, 0.493], ["Sn", "2a", 0, 0.6261, 0.524]]}}, "notes_on_the_results": {"notes": ["The formation energy is relative to hcp Sc (ferromagnetic in r²SCAN, unlike the real metal; the moments lower it by about 40 meV per atom), bcc V, fcc Pt and grey Sn.", "The ScPtSn in the mixture lies 28 meV per atom below a measured form, which is in space group P-62c (COD 7222598).", "In its magnetic order, a distortion shifts atoms by up to 0.01 Å, which is averaged out in the structure that is given.", "Its band edges weren't searched for again with spin–orbit coupling, so its gap with that may be too wide. Spin–orbit coupling changes the gap little, and narrows the direct gaps little on average, so the bands are taken not to be inverted by it."]}, "run_times": {"relaxation_and_ground_state": ["The learned potential PET-OMat, first guess at the structure, which DFT may not use (12 atoms): 10 s on 4 vCPUs (Intel Xeon).", "r²SCAN single point, 15 runs: from 13 s (12 atoms, 60 k-points, light settings) to 2.0 min (24 atoms, 24 k-points, spin-polarised, light settings) on 4 vCPUs (AMD EPYC), summing to 9.6 min.", "r²SCAN single point, 3 runs (24 atoms, spin-polarised): from 25 s (24 k-points, light settings) to 48 s (72 k-points) on 16 vCPUs (AMD EPYC), summing to 1.7 min.", "r²SCAN relaxation, 4 runs: from 13 s (12 atoms, 80 k-points, 5 steps) to 56 s (24 atoms, 48 k-points, spin-polarised, 6 steps) on 16 vCPUs (AMD EPYC), summing to 2.0 min.", "r²SCAN single point (24 atoms, 30 k-points, spin-polarised, light settings): 76 s on 16 vCPUs (AMD EPYC).", "r²SCAN single point with band energies, 3 runs (24 atoms, spin-polarised): from 35 s (36 k-points, bands at 12 k-points) to 2.3 min (72 k-points, bands at 101 k-points) on 16 vCPUs (AMD EPYC), summing to 3.9 min.", "r²SCAN+SOC single point with band energies (24 atoms, 36 k-points, bands at 12 k-points): 9.4 min on 16 vCPUs (AMD EPYC).", "Together these used 5.5 vCPU-hours."]}}